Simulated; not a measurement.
{"formula": "C8H24FeN2Se10Sn4", "space_group": "I-4", "property": "relaxed structure and formation energy", "method": {"name": "r²SCAN+rVV10", "program": "dft", "known_error": "On molecular and organic crystals with hydrogen in our tests, none with a Hubbard U, it put 14 formation energies 0.1 eV per atom below their measured enthalpies, and made volumes 5% too small, on average. Its competing phases and elements may have used any of our builds. Put on one zero, their energies agreed within 0.13 meV per atom in nine of ten, but about one magnetic run in fifty ended in another state."}, "notes": ["The values with spin–orbit coupling rest on a further run, with no atom moved and the spins started along c. All the others leave it out.", "The hull is built from a list of measured and predicted phases of these elements, in the same method. Most of those were relaxed by a learned potential and then loosely by DFT, which in a few left the potential's cell as it was.", "In our tests the cohesive energies of 22 transition metals missed by 0.4 eV per atom on average, and a compound carries its elements' errors in proportion.", "The formation energy leaves out zero-point energy, which matters with so much hydrogen.", "An organic compound can lie far above the hull and still keep, since its bonds change only over high barriers.", "The groups are judged by their atoms' distances, and leave out bonds to metals.", "A label such as N1 counts that element's sites, in the structure's order.", "Our list of phases has no other structure of this formula, so none was compared.", "Without a U, the gap in r²SCAN+rVV10 of a compound with moments on an open d shell can be several times too narrow.", "r²SCAN+rVV10 can choose the wrong magnetic order, or give one to a crystal that really has none."], "caution": "Some of these results are doubtful; see the notes after them.", "values": {"formation_energy_eV_per_atom": -0.238, "energy_above_hull_meV_per_atom": 79, "cohesive_energy_eV_per_atom": 3.77, "band_gap_eV": 0.66, "gap_is_direct": false, "least_direct_gap_eV": 0.75, "density_g_per_cm3": 3.3, "volume_Å3_per_atom": 15.09, "magnetic_order": "ferromagnetic", "kind_of_order_is_decided_in_this_method": false, "net_moment_μB_per_formula_unit": 4.0, "formation_energy_with_spin_orbit_eV_per_atom": -0.237, "band_gap_with_spin_orbit_eV": 0.66, "covalent_groups_of_non_metals_per_formula_unit": {"C4H12N": 2}, "dimensions_of_bonding": 3, "is_polar": false, "nearest_neighbours_Å": {"H–C": 1.09, "N–C": 1.49, "Fe–Se": 2.42, "Sn–Se": 2.49}, "neighbours": {"N1 and N2": "4 C at 1.49 Å", "H1, H2, H3, H4, H5 and H6": "1 C at 1.09 Å", "Fe": "4 Se at 2.42 Å [FeSe₄ tetrahedron, angles 103 to 125°]", "Sn": "4 Se at 2.49 to 2.57 Å [SnSe₄ tetrahedron, angles 101 to 112°]", "C1 and C2": "3 H at 1.09 Å and 1 N at 1.49 Å", "Se1 and Se2": "2 Sn at 2.54 to 2.57 Å (104 to 105° apart)", "Se3": "1 Fe at 2.42 Å and 1 Sn at 2.49 Å (Fe–Se–Sn 107°)"}, "shortest_distances_of_other_pairs_Å": {"Fe–Sn": 3.95}, "lowest_mixture_of_other_formulas": [{"formula": "CH4", "space_group": "I-43m", "share_of_atoms": 0.434, "formation_energy_eV_per_atom": -0.258, "structure_is_from": "the Materials Project"}, {"formula": "SnSe2", "space_group": "P-3m1", "share_of_atoms": 0.245, "formation_energy_eV_per_atom": -0.443, "structure_is_from": "the Materials Project"}, {"formula": "NH4FeSe2", "space_group": "C2/m", "share_of_atoms": 0.163, "formation_energy_eV_per_atom": -0.411, "structure_is_from": "our own calculations"}, {"formula": "NH3", "space_group": "P2_13", "share_of_atoms": 0.082, "formation_energy_eV_per_atom": -0.365, "structure_is_from": "the Materials Project"}, {"formula": "C", "share_of_atoms": 0.076}], "energy_above_that_mixture_meV_per_atom": 79}, "structure": {"cell": {"a": 9.816, "c": 15.344}, "sites": [["N", "2a", 0, 0, 0], ["N", "2c", 0, 0.5, 0.25], ["H", "8g", 0.0226, 0.15, 0.0963], ["H", "8g", 0.0556, 0.3624, 0.1519], ["H", "8g", 0.0528, 0.7066, 0.2354], ["H", "8g", 0.0649, 0.1384, 0.9029], ["H", "8g", 0.0943, 0.378, 0.3454], ["H", "8g", 0.1021, 0.8118, 0.0143], ["Fe", "2b", 0, 0, 0.5], ["Sn", "8g", 0.0793, 0.3097, 0.6563], ["C", "8g", 0.0325, 0.6194, 0.1934], ["C", "8g", 0.0593, 0.8906, 0.0562], ["Se", "4f", 0, 0.5, 0.5539], ["Se", "8g", 0.1153, 0.7811, 0.7489], ["Se", "8g", 0.118, 0.8165, 0.4266]], "relaxed_in": "r²SCAN+rVV10", "before_relaxation": {"source": "a calculated one from the Materials Project", "space_group": "I-4", "cell": {"a": 10.457, "c": 16.332}, "sites": [["N", "2a", 0, 0, 0], ["N", "2c", 0, 0.5, 0.25], ["H", "8g", 0.0181, 0.1421, 0.0909], ["H", "8g", 0.0508, 0.3671, 0.1583], ["H", "8g", 0.056, 0.6933, 0.2362], ["H", "8g", 0.0582, 0.1322, 0.9087], ["H", "8g", 0.0858, 0.3845, 0.3409], ["H", "8g", 0.0997, 0.8247, 0.0131], ["Fe", "2b", 0, 0, 0.5], ["Sn", "8g", 0.0643, 0.3128, 0.6598], ["C", "8g", 0.033, 0.612, 0.1968], ["C", "8g", 0.058, 0.8981, 0.0529], ["Se", "4f", 0, 0.5, 0.5642], ["Se", "8g", 0.1184, 0.7636, 0.755], ["Se", "8g", 0.1299, 0.8482, 0.4262]]}}, "measured": ["Measured at 193 K: a = 9.879 Å and c = 15.345 Å (Inorganic Chemistry, 2009; COD 4301512). The relaxed volume is 1.3% smaller. In the measured cell, the relaxed fractional coordinates put every atom but H within 0.07 Å of its measured place, and every H within 0.19 Å. A measured place of H is often rough, above all where it was found with X-rays, which hardly see H and put it too near the atom that it is bonded to."], "notes_on_the_results": {"notes": ["DFT reaches this structure both by itself and after a learned potential has taken the relaxation's first steps. No distortion of lower symmetry was looked for, except any that an order of spins or orbitals brings, so the crystal may be unstable against one.", "Another state ties with parallel spins, which are shown by convention.", "Through its 4 Se, Fe shares corners with 4 Sn. Through its 4 Se, Sn shares corners with 1 Fe and 3 Sn (Sn–Se–Sn 104 to 105°). That count leaves out N and C.", "The formation energy is relative to N₂ molecules, H₂ molecules, ferromagnetic bcc Fe, grey Sn, graphite and trigonal Se.", "The relaxed crystal is itself among the listed phases, one from the Materials Project, and the Materials Project or the COD lists a sample in its space group.", "The magnetic order is undecided, since the lowest states are too close to rank with confidence. The spins lie 9.8 Å or more apart and hardly couple, so they would be paramagnetic at all but the lowest temperatures.", "The band gap is indirect, from the zone-boundary point k = (0.5, 0.5, 0) to Γ. Both edges of the gap belong to the minority spin. The least direct gap within one spin lies at Γ. Here k is in the reciprocal axes of the conventional cell."]}, "run_times": {"relaxation_and_ground_state": ["The learned potential PET-OMat, first guess at the structure, which DFT may not use (49 atoms): 14 s on 4 vCPUs (AMD EPYC).", "r²SCAN+rVV10 single point, 11 runs: from 9 s (49 atoms, 16 k-points, light settings) to 46 s (49 atoms, 4×4×4 k-mesh, spin-polarised) on 16 vCPUs, summing to 4.9 min.", "r²SCAN+rVV10 relaxation, 8 runs (spin-polarised): from 20 s (49 atoms, 16 k-points, 2 steps) to 81 s (49 atoms, 4×4×4 k-mesh, 2 steps) on 16 vCPUs, summing to 7.7 min.", "r²SCAN+rVV10 single point with band energies, 3 runs (49 atoms, spin-polarised): from 31 s (16 k-points, bands at 14 k-points) to 1.9 min (4×4×4 k-mesh, bands at 53 k-points) on 16 vCPUs (AMD EPYC), summing to 3.5 min.", "r²SCAN+rVV10+SOC single point with band energies (49 atoms, 16 k-points, bands at 14 k-points): 72 s on 16 vCPUs (Intel Xeon).", "r²SCAN+rVV10 single point (49 atoms, 4×4×4 k-mesh, spin-polarised): 2.9 min on 16 vCPUs (AMD EPYC).", "Together these used 5.4 vCPU-hours."]}}